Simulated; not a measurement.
{"formula": "Na3LiZr3Se8", "space_group": "R-3m", "property": "relaxed structure and formation energy", "method": {"name": "r²SCAN", "program": "dft", "known_error": "On compounds other than oxides and halides in our tests, it missed measured formation enthalpies by 0.06 eV per atom and volumes by 1.6% on average. Its competing phases and elements may have used any of our builds. Put on one zero, their energies agreed within 0.13 meV per atom in nine of ten, but about one magnetic run in fifty ended in another state."}, "notes": ["A learned potential took the relaxation's first steps, and DFT finished it. No distortion of lower symmetry was looked for, except any that an order of spins or orbitals brings, so the crystal may be unstable against one.", "The hull is built from a list of measured and predicted phases of these elements, in the same method. Most of those were relaxed by a learned potential and then loosely by DFT, which in a few left the potential's cell as it was.", "In our tests the cohesive energies of 22 transition metals missed by 0.4 eV per atom on average, and a compound carries its elements' errors in proportion.", "A label such as Se1 counts that element's sites, in the structure's order.", "Our list of phases has no other structure of this formula, so none was compared."], "structure": {"cell": {"a": 7.798, "c": 20.748}, "sites": [["Na", "9d", 0.5, 0, 0.5], ["Li", "3a", 0, 0, 0], ["Zr", "9e", 0.5, 0, 0], ["Se", "6c", 0, 0, 0.2576], ["Se", "18h", 0.1612, 0.8388, 0.5944]], "relaxed_in": "r²SCAN", "before_relaxation": {"source": "a calculated one from the Alexandria database", "space_group": "R-3m", "cell": {"a": 7.822, "c": 21.081}, "sites": [["Na", "9d", 0.5, 0, 0.5], ["Li", "3a", 0, 0, 0], ["Zr", "9e", 0.5, 0, 0], ["Se", "6c", 0, 0, 0.2581], ["Se", "18h", 0.1617, 0.8383, 0.5949]]}}, "values": {"formation_energy_eV_per_atom": -1.499, "energy_above_hull_meV_per_atom": 57, "cohesive_energy_eV_per_atom": 4.31, "band_gap_eV": 0.74, "gap_is_direct": false, "least_direct_gap_eV": 0.81, "density_g_per_cm3": 4.47, "volume_Å3_per_atom": 24.28, "magnetic_order": "none", "dimensions_of_bonding": 3, "is_polar": false, "nearest_neighbours_Å": {"Zr–Se": 2.68, "Li–Se": 2.77, "Na–Se": 2.94}, "neighbours": {"Na": "6 Se (2 at 2.94 and 4 at 3.01 Å) [NaSe₆ octahedron, angles 82 to 98°]", "Li": "6 Se at 2.77 Å [LiSe₆ octahedron, angles 87 to 93°]", "Zr": "6 Se (4 at 2.68 and 2 at 2.75 Å) [ZrSe₆ octahedron]", "Se1": "3 Zr at 2.75 Å and 3 Na at 2.94 Å", "Se2": "2 Zr at 2.68 Å, 1 Li at 2.77 Å and 2 Na at 3.01 Å"}, "shortest_distances_of_other_pairs_Å": {"Na–Na": 3.9, "Li–Zr": 3.9, "Zr–Zr": 3.9}, "lowest_mixture_of_other_formulas": [{"formula": "Na3LiZr2Se6", "space_group": "C2/m", "share_of_atoms": 0.8, "formation_energy_eV_per_atom": -1.55, "structure_is_from": "Alexandria"}, {"formula": "ZrSe2", "space_group": "P-3m1", "share_of_atoms": 0.2, "formation_energy_eV_per_atom": -1.577, "structure_is_from": "the Materials Project"}], "energy_above_that_mixture_meV_per_atom": 57}, "notes_on_the_results": {"notes": ["Through its 6 Se, Na shares edges with 4 Na, 2 Li and 4 Zr, and corners with 6 Zr. Through its 6 Se, Li shares edges with 6 Na and 6 Zr. Through its 6 Se, Zr shares edges with 4 Na, 2 Li and 4 Zr, and corners with 6 Na.", "The formation energy is relative to bcc Na, bcc Li, ω-Zr (lower in r²SCAN than its usual form) and trigonal Se.", "No moments survive from a start with parallel spins.", "The band gap is indirect, from the zone-boundary point k = (0, 0.5, 1) to Γ. The least direct gap lies at the zone-boundary point k = (0, 0.5, 1). Here k is in the reciprocal axes of the conventional cell.", "At its size, the gap in r²SCAN is typically 20 to 40% too narrow, by our tests, and can be under half the real one."]}, "run_times": {"relaxation_and_ground_state": ["The learned potential PET-MAD, first guess at the structure, which DFT may not use (15 atoms): 10 s on 4 vCPUs (AMD EPYC).", "r²SCAN single point, 3 runs (15 atoms): from 16 s (5×5×5 k-mesh) to 27 s (128 k-points) on 4 vCPUs (Intel Xeon), summing to 61 s.", "r²SCAN relaxation (15 atoms, 4×4×4 k-mesh, 5 steps): 11 s on 16 vCPUs (Intel Xeon).", "r²SCAN single point with band energies (15 atoms, 4×4×4 k-mesh, bands at 61 k-points): 15 s on 16 vCPUs (Intel Xeon).", "r²SCAN single point with band energies, 2 runs (15 atoms, 4×4×4 k-mesh): 29 s (bands at 11 k-points) and 36 s (bands at 20 k-points) on 4 vCPUs (Intel Xeon).", "Together these used 16 vCPU-minutes."]}}